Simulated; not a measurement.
{"material": "amorphous Ti₀.₉Sn₀.₁O₂ on GaN", "family": "amorphous insulators on GaN and silicon carbide", "design": {"channel": "GaN", "host": "Ti", "guest": "Sn", "share": 0.1, "nitrogen": 0}, "what": "one periodic stack of amorphous Ti₀.₉Sn₀.₁O₂ and GaN(0001), with two interfaces", "formula": "Ga120Sn4Ti33H18N120O83", "method": "Quenched from the melt with the learned potential PET-MAD, and partly relaxed in r²SCAN with the channel's inner planes held. The barriers use this stack's line-up, HSE06 edges for the channel, and dielectric-dependent PBE0 edges for the vibrating glass. The channel is two mirrored halves, whose backs are capped with hydrogen and face each other across a gap.", "check_against_measurements": {"summary": "Barriers for holes were compared with 18 photoemission values from three groups, mostly of simple oxides on GaN. A change of insulator within one group's values was 0.63 eV off, against 1.03 eV for predicting no change, but among the metal oxides alone it was hardly better than predicting no change. Barriers for electrons failed the same check (1.6 eV off, no better than no change), and oxynitrides, the interface's own dipole and the other properties are unchecked.", "properties": {"barrier for holes": {"bar": "missed, with an error in a change of 0.63 eV, where 0.5 was allowed and predicting no change gives 1.03", "least_change_taken_as_resolved": "0.65 eV"}}, "failed": {"barrier for electrons": "an error in a change of 1.63 eV, against a bar of 0.50 and 1.60 for predicting no change"}}, "known_limit": "Against 12 measured cases on GaN and SiC, ten of this method's conduction edges were within about 0.8 eV, as often high as low. MgO's was about 3 eV too low, and that of an oxide of Al and Ti 1.5 eV too high. So a change in the barrier for electrons between insulators was no better than predicting none.", "caveats": ["By our own rule, a cell is partly crystallised if its cations' strongest Bragg peak is over half a perfect crystal's. Glassy ones have 0.15 to 0.4 of it, and some lie between.", "The hybrid's gaps of these glasses can miss those of real films by about 2 eV either way. Silica's is 9.9 eV against a measured 8.9 (Afanas'ev and Stesmans, 2000), and MgO's barriers on GaN are 2.3 eV for holes and 0.1 for electrons, against a measured 1.2 and 2.8 (Supardan and colleagues, 2019)."], "against_photoemission": "This very pair wasn't compared. In the check's TiO₂ on GaN, the insulator's conduction edge over the channel's valence edge is 0.53 eV above one group's measured value, and the barrier for holes is 0.34 eV above one group's measured value. This design may miss by another amount.", "quench_ps": 14.1, "partly_crystallised": false, "strongest_bragg_peak_of_the_cations": 0.3, "barriers_ev": {"electrons": 0.366, "holes": 1.171}, "r2scan_gap_at_one_k_point_ev": 1.164, "largest_force_left_ev_angstrom": 0.299, "structure_from_learned_potential": {"lattice_angstrom": [[9.567, 5.524, 0.0], [-9.567, 5.524, 0.0], [0.0, 0.0, 45.452]], "sites_fractional": [["Ga", 0.9994, 0.5027, 0.615], ["Ga", 0.1662, 0.836, 0.6169], ["Ga", 0.9976, 0.0013, 0.6194], ["Ga", 0.1658, 0.3441, 0.6194], ["Ga", 0.3324, 0.6722, 0.6183], ["Ga", 0.3365, 0.1708, 0.6194], ["Ga", 0.4972, 0.499, 0.6136], ["Ga", 0.6667, 0.8313, 0.6179], ["Ga", 0.4951, 0.0008, 0.6175], ["Ga", 0.6691, 0.3353, 0.6173], ["Ga", 0.8308, 0.6662, 0.6133], ["Ga", 0.8306, 0.1616, 0.6197], ["N", 0.1666, 0.6704, 0.6021], ["N", 0.3308, 0.0036, 0.6025], ["N", 0.1669, 0.1732, 0.6061], ["N", 0.3314, 0.5053, 0.6028], ["N", 0.5012, 0.8361, 0.6041], ["N", 0.5024, 0.3328, 0.6025], ["N", 0.6643, 0.6671, 0.6007], ["N", 0.8324, 0.9979, 0.6033], ["N", 0.6663, 0.166, 0.6044], ["N", 0.8315, 0.4981, 0.6013], ["N", 0.9992, 0.8365, 0.6031], ["N", 0.9936, 0.3305, 0.6036], ["Ga", 0.1672, 0.6677, 0.5599], ["Ga", 0.3332, 0.0009, 0.5603], ["Ga", 0.167, 0.1679, 0.5619], ["Ga", 0.3321, 0.5007, 0.5602], ["Ga", 0.5003, 0.8335, 0.5609], ["Ga", 0.5003, 0.3323, 0.5601], ["Ga", 0.6662, 0.6673, 0.5591], ["Ga", 0.8334, 0.9996, 0.5608], ["Ga", 0.6672, 0.1664, 0.5611], ["Ga", 0.8327, 0.4989, 0.5593], ["Ga", 0.0008, 0.8348, 0.5603], ["Ga", 0.9988, 0.3319, 0.5608], ["N", 0.0, 0.5, 0.5461], ["N", 0.1667, 0.8333, 0.5461], ["N", 0.0, 0.0, 0.5461], ["N", 0.1667, 0.3333, 0.5461], ["N", 0.3333, 0.6667, 0.5461], ["N", 0.3333, 0.1667, 0.5461], ["N", 0.5, 0.5, 0.5461], ["N", 0.6667, 0.8333, 0.5461], ["N", 0.5, 0.0, 0.5461], ["N", 0.6667, 0.3333, 0.5461], ["N", 0.8333, 0.6667, 0.5461], ["N", 0.8333, 0.1667, 0.5461], ["Ga", 0.0, 0.5, 0.503], ["Ga", 0.1667, 0.8333, 0.503], ["Ga", 0.0, 0.0, 0.503], ["Ga", 0.1667, 0.3333, 0.503], ["Ga", 0.3333, 0.6667, 0.503], ["Ga", 0.3333, 0.1667, 0.503], ["Ga", 0.5, 0.5, 0.503], ["Ga", 0.6667, 0.8333, 0.503], ["Ga", 0.5, 0.0, 0.503], ["Ga", 0.6667, 0.3333, 0.503], ["Ga", 0.8333, 0.6667, 0.503], ["Ga", 0.8333, 0.1667, 0.503], ["N", 0.1667, 0.6667, 0.4889], ["N", 0.3333, 1.0, 0.4889], ["N", 0.1667, 0.1667, 0.4889], ["N", 0.3333, 0.5, 0.4889], ["N", 0.5, 0.8333, 0.4889], ["N", 0.5, 0.3333, 0.4889], ["N", 0.6667, 0.6667, 0.4889], ["N", 0.8333, 1.0, 0.4889], ["N", 0.6667, 0.1667, 0.4889], ["N", 0.8333, 0.5, 0.4889], ["N", 0.0, 0.8333, 0.4889], ["N", 1.0, 0.3333, 0.4889], ["Ga", 0.1667, 0.6667, 0.4459], ["Ga", 0.3333, 1.0, 0.4459], ["Ga", 0.1667, 0.1667, 0.4459], ["Ga", 0.3333, 0.5, 0.4459], ["Ga", 0.5, 0.8333, 0.4459], ["Ga", 0.5, 0.3333, 0.4459], ["Ga", 0.6667, 0.6667, 0.4459], ["Ga", 0.8333, 1.0, 0.4459], ["Ga", 0.6667, 0.1667, 0.4459], ["Ga", 0.8333, 0.5, 0.4459], ["Ga", 0.0, 0.8333, 0.4459], ["Ga", 1.0, 0.3333, 0.4459], ["N", 0.0, 0.5, 0.4318], ["N", 0.1667, 0.8333, 0.4318], ["N", 0.0, 0.0, 0.4318], ["N", 0.1667, 0.3333, 0.4318], ["N", 0.3333, 0.6667, 0.4318], ["N", 0.3333, 0.1667, 0.4318], ["N", 0.5, 0.5, 0.4318], ["N", 0.6667, 0.8333, 0.4318], ["N", 0.5, 0.0, 0.4318], ["N", 0.6667, 0.3333, 0.4318], ["N", 0.8333, 0.6667, 0.4318], ["N", 0.8333, 0.1667, 0.4318], ["Ga", 0.0, 0.5, 0.3887], ["Ga", 0.1667, 0.8333, 0.3887], ["Ga", 0.0, 0.0, 0.3887], ["Ga", 0.1667, 0.3333, 0.3887], ["Ga", 0.3333, 0.6667, 0.3887], ["Ga", 0.3333, 0.1667, 0.3887], ["Ga", 0.5, 0.5, 0.3887], ["Ga", 0.6667, 0.8333, 0.3887], ["Ga", 0.5, 0.0, 0.3887], ["Ga", 0.6667, 0.3333, 0.3887], ["Ga", 0.8333, 0.6667, 0.3887], ["Ga", 0.8333, 0.1667, 0.3887], ["N", 0.1667, 0.6667, 0.3747], ["N", 0.3333, 1.0, 0.3747], ["N", 0.1667, 0.1667, 0.3747], ["N", 0.3333, 0.5, 0.3747], ["N", 0.5, 0.8333, 0.3747], ["N", 0.5, 0.3333, 0.3747], ["N", 0.6667, 0.6667, 0.3747], ["N", 0.8333, 1.0, 0.3747], ["N", 0.6667, 0.1667, 0.3747], ["N", 0.8333, 0.5, 0.3747], ["N", 0.0, 0.8333, 0.3747], ["N", 1.0, 0.3333, 0.3747], ["H", 0.3333, 1.0, 0.3522], ["H", 0.1667, 0.1667, 0.3522], ["H", 0.3333, 0.5, 0.3522], ["H", 0.5, 0.8333, 0.3522], ["H", 0.6667, 0.6667, 0.3522], ["H", 0.6667, 0.1667, 0.3522], ["H", 0.8333, 0.5, 0.3522], ["H", 0.0, 0.8333, 0.3522], ["H", 1.0, 0.3333, 0.3522], ["Ga", 0.9982, 0.5005, 0.0012], ["Ga", 0.1621, 0.8311, 0.9998], ["Ga", 0.9969, 0.9981, 0.999], ["Ga", 0.169, 0.3424, 0.9981], ["Ga", 0.3347, 0.6721, 0.9987], ["Ga", 0.3304, 0.1634, 0.9992], ["Ga", 0.4997, 0.5024, 0.0013], ["Ga", 0.6661, 0.8354, 0.0003], ["Ga", 0.5015, 0.0004, 0.9994], ["Ga", 0.6654, 0.33, 0.0009], ["Ga", 0.8311, 0.6688, 0.0002], ["Ga", 0.8377, 0.1667, 0.0018], ["N", 0.1665, 0.6675, 0.0142], ["N", 0.3321, 0.9975, 0.0136], ["N", 0.1649, 0.1708, 0.0121], ["N", 0.3335, 0.5052, 0.0144], ["N", 0.5002, 0.8348, 0.0146], ["N", 0.4966, 0.3314, 0.0137], ["N", 0.6657, 0.6686, 0.015], ["N", 0.8325, 0.9971, 0.0155], ["N", 0.669, 0.1649, 0.0151], ["N", 0.83, 0.5004, 0.0139], ["N", 0.9984, 0.8336, 0.0152], ["N", 0.0028, 0.3358, 0.015], ["Ga", 0.1674, 0.6672, 0.0567], ["Ga", 0.3333, 0.9993, 0.0565], ["Ga", 0.1659, 0.1674, 0.0558], ["Ga", 0.3329, 0.5009, 0.0568], ["Ga", 0.5001, 0.8334, 0.0569], ["Ga", 0.4992, 0.3328, 0.0568], ["Ga", 0.6669, 0.6675, 0.0572], ["Ga", 0.8333, 0.9989, 0.0573], ["Ga", 0.6669, 0.1657, 0.0573], ["Ga", 0.833, 0.5003, 0.0569], ["Ga", 0.9998, 0.8336, 0.0571], ["Ga", 0.0011, 0.3336, 0.0572], ["N", 0.0, 0.5, 0.0712], ["N", 0.1667, 0.8333, 0.0712], ["N", 0.0, 0.0, 0.0712], ["N", 0.1667, 0.3333, 0.0712], ["N", 0.3333, 0.6667, 0.0712], ["N", 0.3333, 0.1667, 0.0712], ["N", 0.5, 0.5, 0.0712], ["N", 0.6667, 0.8333, 0.0712], ["N", 0.5, 0.0, 0.0712], ["N", 0.6667, 0.3333, 0.0712], ["N", 0.8333, 0.6667, 0.0712], ["N", 0.8333, 0.1667, 0.0712], ["Ga", 0.0, 0.5, 0.1143], ["Ga", 0.1667, 0.8333, 0.1143], ["Ga", 0.0, 0.0, 0.1143], ["Ga", 0.1667, 0.3333, 0.1143], ["Ga", 0.3333, 0.6667, 0.1143], ["Ga", 0.3333, 0.1667, 0.1143], ["Ga", 0.5, 0.5, 0.1143], ["Ga", 0.6667, 0.8333, 0.1143], ["Ga", 0.5, 0.0, 0.1143], ["Ga", 0.6667, 0.3333, 0.1143], ["Ga", 0.8333, 0.6667, 0.1143], ["Ga", 0.8333, 0.1667, 0.1143], ["N", 0.1667, 0.6667, 0.1284], ["N", 0.3333, 1.0, 0.1284], ["N", 0.1667, 0.1667, 0.1284], ["N", 0.3333, 0.5, 0.1284], ["N", 0.5, 0.8333, 0.1284], ["N", 0.5, 0.3333, 0.1284], ["N", 0.6667, 0.6667, 0.1284], ["N", 0.8333, 1.0, 0.1284], ["N", 0.6667, 0.1667, 0.1284], ["N", 0.8333, 0.5, 0.1284], ["N", 0.0, 0.8333, 0.1284], ["N", 1.0, 0.3333, 0.1284], ["Ga", 0.1667, 0.6667, 0.1714], ["Ga", 0.3333, 1.0, 0.1714], ["Ga", 0.1667, 0.1667, 0.1714], ["Ga", 0.3333, 0.5, 0.1714], ["Ga", 0.5, 0.8333, 0.1714], ["Ga", 0.5, 0.3333, 0.1714], ["Ga", 0.6667, 0.6667, 0.1714], ["Ga", 0.8333, 1.0, 0.1714], ["Ga", 0.6667, 0.1667, 0.1714], ["Ga", 0.8333, 0.5, 0.1714], ["Ga", 0.0, 0.8333, 0.1714], ["Ga", 1.0, 0.3333, 0.1714], ["N", 0.0, 0.5, 0.1855], ["N", 0.1667, 0.8333, 0.1855], ["N", 0.0, 0.0, 0.1855], ["N", 0.1667, 0.3333, 0.1855], ["N", 0.3333, 0.6667, 0.1855], ["N", 0.3333, 0.1667, 0.1855], ["N", 0.5, 0.5, 0.1855], ["N", 0.6667, 0.8333, 0.1855], ["N", 0.5, 0.0, 0.1855], ["N", 0.6667, 0.3333, 0.1855], ["N", 0.8333, 0.6667, 0.1855], ["N", 0.8333, 0.1667, 0.1855], ["Ga", 0.0, 0.5, 0.2286], ["Ga", 0.1667, 0.8333, 0.2286], ["Ga", 0.0, 0.0, 0.2286], ["Ga", 0.1667, 0.3333, 0.2286], ["Ga", 0.3333, 0.6667, 0.2286], ["Ga", 0.3333, 0.1667, 0.2286], ["Ga", 0.5, 0.5, 0.2286], ["Ga", 0.6667, 0.8333, 0.2286], ["Ga", 0.5, 0.0, 0.2286], ["Ga", 0.6667, 0.3333, 0.2286], ["Ga", 0.8333, 0.6667, 0.2286], ["Ga", 0.8333, 0.1667, 0.2286], ["N", 0.1667, 0.6667, 0.2426], ["N", 0.3333, 1.0, 0.2426], ["N", 0.1667, 0.1667, 0.2426], ["N", 0.3333, 0.5, 0.2426], ["N", 0.5, 0.8333, 0.2426], ["N", 0.5, 0.3333, 0.2426], ["N", 0.6667, 0.6667, 0.2426], ["N", 0.8333, 1.0, 0.2426], ["N", 0.6667, 0.1667, 0.2426], ["N", 0.8333, 0.5, 0.2426], ["N", 0.0, 0.8333, 0.2426], ["N", 1.0, 0.3333, 0.2426], ["H", 0.3333, 1.0, 0.2651], ["H", 0.1667, 0.1667, 0.2651], ["H", 0.3333, 0.5, 0.2651], ["H", 0.5, 0.8333, 0.2651], ["H", 0.6667, 0.6667, 0.2651], ["H", 0.6667, 0.1667, 0.2651], ["H", 0.8333, 0.5, 0.2651], ["H", 0.0, 0.8333, 0.2651], ["H", 1.0, 0.3333, 0.2651], ["O", 0.652, 0.4482, 0.8594], ["Ti", 0.0787, 0.9139, 0.6854], ["Ti", 0.2633, 0.1455, 0.8349], ["Ti", 0.6017, 0.4317, 0.8221], ["Ti", 0.8823, 0.0566, 0.69], ["O", 0.8153, 0.5493, 0.7527], ["O", 0.1563, 0.2387, 0.8104], ["O", 0.4751, 0.4473, 0.7634], ["O", 0.9778, 0.0998, 0.9067], ["O", 0.641, 0.2781, 0.9627], ["O", 0.9322, 0.4723, 0.708], ["Ti", 0.2081, 0.5589, 0.8183], ["O", 0.5036, 0.5234, 0.9616], ["O", 0.9279, 0.6709, 0.9023], ["Ti", 0.0664, 0.0129, 0.7527], ["Sn", 0.9765, 0.9381, 0.8774], ["Ti", 0.076, 0.633, 0.8773], ["O", 0.5126, 0.2887, 0.7251], ["O", 0.1455, 0.3381, 0.7605], ["Ti", 0.0884, 0.2655, 0.8859], ["O", 0.6243, 0.5981, 0.8124], ["O", 0.6631, 0.8445, 0.959], ["O", 0.4286, 0.6929, 0.7549], ["O", 0.0178, 0.0122, 0.7141], ["O", 0.8133, 0.8334, 0.9156], ["Ti", 0.0207, 0.3813, 0.7309], ["O", 0.7986, 0.6279, 0.6525], ["O", 0.5159, 0.9961, 0.9591], ["O", 0.3476, 0.3012, 0.9176], ["O", 0.0329, 0.8306, 0.7557], ["O", 0.1676, 0.1721, 0.8663], ["Ti", 0.8404, 0.2913, 0.8779], ["O", 0.7822, 0.1222, 0.8102], ["Ti", 0.891, 0.4774, 0.7851], ["O", 0.7256, 0.3911, 0.8026], ["O", 0.997, 0.5397, 0.6547], ["O", 0.8273, 0.117, 0.6587], ["O", 0.5895, 0.8365, 0.7973], ["O", 0.9926, 0.9924, 0.6604], ["O", 0.535, 0.0883, 0.7772], ["Ti", 0.8384, 0.0178, 0.9368], ["O", 0.3475, 0.7152, 0.9591], ["Ti", 0.1599, 0.5548, 0.677], ["Ti", 0.0981, 0.4692, 0.933], ["Ti", 0.278, 0.7135, 0.7396], ["O", 0.6629, 0.1564, 0.8696], ["O", 0.1422, 0.628, 0.9127], ["O", 0.967, 0.325, 0.9101], ["O", 0.4311, 0.8796, 0.8999], ["Ti", 0.4849, 0.8335, 0.9339], ["O", 0.6981, 0.045, 0.9209], ["O", 0.3599, 0.0945, 0.8598], ["O", 0.4924, 0.0556, 0.7088], ["Ti", 0.5698, 0.7759, 0.7246], ["O", 0.6701, 0.7913, 0.657], ["O", 0.9975, 0.4792, 0.9619], ["O", 0.1601, 0.4188, 0.6555], ["Ti", 0.6234, 0.5246, 0.7381], ["O", 0.1227, 0.959, 0.9111], ["O", 0.9498, 0.7303, 0.6985], ["O", 0.4651, 0.1242, 0.9127], ["O", 0.639, 0.5355, 0.9129], ["Ti", 0.9826, 0.8106, 0.9378], ["O", 0.3057, 0.875, 0.7532], ["Sn", 0.9721, 0.2253, 0.7926], ["Ti", 0.9908, 0.674, 0.7348], ["O", 0.2471, 0.7291, 0.8058], ["O", 0.1716, 0.8673, 0.6569], ["O", 0.8939, 0.321, 0.7628], ["O", 0.4309, 0.8042, 0.7084], ["O", 0.8101, 0.6765, 0.9599], ["O", 0.2263, 0.4375, 0.9033], ["O", 0.1023, 0.7999, 0.9613], ["Ti", 0.3415, 0.8899, 0.6859], ["O", 0.1693, 0.9844, 0.8132], ["O", 0.1294, 0.7907, 0.855], ["O", 0.9683, 0.646, 0.806], ["O", 0.4857, 0.9579, 0.8357], ["O", 0.3445, 0.5215, 0.8024], ["O", 0.4655, 0.0062, 0.6569], ["Ti", 0.624, 0.1664, 0.9334], ["O", 0.2454, 0.9882, 0.7056], ["O", 0.363, 0.2002, 0.6589], ["O", 0.2979, 0.1163, 0.9603], ["O", 0.3065, 0.7054, 0.6577], ["Ti", 0.5992, 0.0084, 0.8032], ["O", 0.4118, 0.2974, 0.8154], ["Ti", 0.8427, 0.517, 0.679], ["O", 0.4948, 0.666, 0.9191], ["Ti", 0.2868, 0.3368, 0.7807], ["O", 0.9593, 0.2257, 0.7101], ["O", 0.9674, 0.9586, 0.9596], ["O", 0.6928, 0.3369, 0.6595], ["Ti", 0.5381, 0.6622, 0.7866], ["O", 0.9676, 0.255, 0.8581], ["Ti", 0.1315, 0.7993, 0.8151], ["Ti", 0.6646, 0.6829, 0.9347], ["O", 0.8835, 0.1511, 0.964], ["O", 0.6667, 0.7015, 0.7545], ["O", 0.1864, 0.5757, 0.8566], ["Ti", 0.7597, 0.5001, 0.8933], ["O", 0.7441, 0.3408, 0.9101], ["O", 0.2602, 0.1464, 0.7604], ["O", 0.5462, 0.6145, 0.7082], ["O", 0.0834, 0.5941, 0.7555], ["Sn", 0.5147, 0.2171, 0.6837], ["Ti", 0.2988, 0.1191, 0.9219], ["Ti", 0.4765, 0.0238, 0.8712], ["O", 0.4949, 0.4962, 0.6536], ["Sn", 0.4071, 0.0899, 0.7461], ["O", 0.1961, 0.5088, 0.7143], ["Ti", 0.6391, 0.6259, 0.6719], ["Ti", 0.3669, 0.4635, 0.9307], ["O", 0.0283, 0.4273, 0.8078], ["O", 0.7307, 0.9326, 0.7121], ["O", 0.1767, 0.7226, 0.7052], ["O", 0.6928, 0.5114, 0.7], ["O", 0.2108, 0.4082, 0.9585], ["O", 0.9025, 0.4738, 0.8666], ["O", 0.9545, 0.0519, 0.7726]]}, "structure_after_r2scan": {"lattice_angstrom": [[9.567, 5.524, 0.0], [-9.567, 5.524, 0.0], [0.0, 0.0, 45.452]], "sites_fractional": [["Ga", 0.0029, 0.5028, 0.6152], ["Ga", 0.1705, 0.8384, 0.6173], ["Ga", 0.0012, 0.001, 0.62], ["Ga", 0.1674, 0.3394, 0.6191], ["Ga", 0.3376, 0.669, 0.6161], ["Ga", 0.3423, 0.1713, 0.6195], ["Ga", 0.5002, 0.4963, 0.6141], ["Ga", 0.6681, 0.8303, 0.6173], ["Ga", 0.4983, 0.9976, 0.6161], ["Ga", 0.6731, 0.335, 0.6176], ["Ga", 0.8346, 0.6668, 0.6141], ["Ga", 0.8349, 0.1619, 0.6197], ["N", 0.1698, 0.6712, 0.6027], ["N", 0.3347, 0.0038, 0.6026], ["N", 0.1704, 0.1706, 0.6063], ["N", 0.3344, 0.5001, 0.6027], ["N", 0.5045, 0.8339, 0.6028], ["N", 0.5064, 0.332, 0.6025], ["N", 0.6672, 0.6651, 0.6014], ["N", 0.8357, 0.9976, 0.6039], ["N", 0.6698, 0.1656, 0.6048], ["N", 0.8354, 0.4996, 0.6021], ["N", 0.0023, 0.8367, 0.6036], ["N", 0.9972, 0.3313, 0.6037], ["Ga", 0.1672, 0.668, 0.56], ["Ga", 0.3333, 0.001, 0.5602], ["Ga", 0.1674, 0.1673, 0.5619], ["Ga", 0.3327, 0.4996, 0.56], ["Ga", 0.501, 0.8334, 0.5601], ["Ga", 0.5007, 0.3321, 0.56], ["Ga", 0.6666, 0.667, 0.5593], ["Ga", 0.834, 0.9998, 0.5609], ["Ga", 0.6677, 0.1666, 0.561], ["Ga", 0.8331, 0.4993, 0.5596], ["Ga", 0.001, 0.8349, 0.5604], ["Ga", 0.9993, 0.3322, 0.5607], ["N", 0.0, 0.5, 0.5461], ["N", 0.1667, 0.8333, 0.5461], ["N", 0.0, 0.0, 0.5461], ["N", 0.1667, 0.3333, 0.5461], ["N", 0.3333, 0.6667, 0.5461], ["N", 0.3333, 0.1667, 0.5461], ["N", 0.5, 0.5, 0.5461], ["N", 0.6667, 0.8333, 0.5461], ["N", 0.5, 0.0, 0.5461], ["N", 0.6667, 0.3333, 0.5461], ["N", 0.8333, 0.6667, 0.5461], ["N", 0.8333, 0.1667, 0.5461], ["Ga", 0.0, 0.5, 0.503], ["Ga", 0.1667, 0.8333, 0.503], ["Ga", 0.0, 0.0, 0.503], ["Ga", 0.1667, 0.3333, 0.503], ["Ga", 0.3333, 0.6667, 0.503], ["Ga", 0.3333, 0.1667, 0.503], ["Ga", 0.5, 0.5, 0.503], ["Ga", 0.6667, 0.8333, 0.503], ["Ga", 0.5, 0.0, 0.503], ["Ga", 0.6667, 0.3333, 0.503], ["Ga", 0.8333, 0.6667, 0.503], ["Ga", 0.8333, 0.1667, 0.503], ["N", 0.1667, 0.6667, 0.4889], ["N", 0.3333, 1.0, 0.4889], ["N", 0.1667, 0.1667, 0.4889], ["N", 0.3333, 0.5, 0.4889], ["N", 0.5, 0.8333, 0.4889], ["N", 0.5, 0.3333, 0.4889], ["N", 0.6667, 0.6667, 0.4889], ["N", 0.8333, 1.0, 0.4889], ["N", 0.6667, 0.1667, 0.4889], ["N", 0.8333, 0.5, 0.4889], ["N", 0.0, 0.8333, 0.4889], ["N", 1.0, 0.3333, 0.4889], ["Ga", 0.1667, 0.6667, 0.4459], ["Ga", 0.3333, 1.0, 0.4459], ["Ga", 0.1667, 0.1667, 0.4459], ["Ga", 0.3333, 0.5, 0.4459], ["Ga", 0.5, 0.8333, 0.4459], ["Ga", 0.5, 0.3333, 0.4459], ["Ga", 0.6667, 0.6667, 0.4459], ["Ga", 0.8333, 1.0, 0.4459], ["Ga", 0.6667, 0.1667, 0.4459], ["Ga", 0.8333, 0.5, 0.4459], ["Ga", 0.0, 0.8333, 0.4459], ["Ga", 1.0, 0.3333, 0.4459], ["N", 0.0, 0.5, 0.4318], ["N", 0.1667, 0.8333, 0.4318], ["N", 0.0, 0.0, 0.4318], ["N", 0.1667, 0.3333, 0.4318], ["N", 0.3333, 0.6667, 0.4318], ["N", 0.3333, 0.1667, 0.4318], ["N", 0.5, 0.5, 0.4318], ["N", 0.6667, 0.8333, 0.4318], ["N", 0.5, 0.0, 0.4318], ["N", 0.6667, 0.3333, 0.4318], ["N", 0.8333, 0.6667, 0.4318], ["N", 0.8333, 0.1667, 0.4318], ["Ga", 0.0, 0.5, 0.3887], ["Ga", 0.1667, 0.8333, 0.3887], ["Ga", 0.0, 0.0, 0.3887], ["Ga", 0.1667, 0.3333, 0.3887], ["Ga", 0.3333, 0.6667, 0.3887], ["Ga", 0.3333, 0.1667, 0.3887], ["Ga", 0.5, 0.5, 0.3887], ["Ga", 0.6667, 0.8333, 0.3887], ["Ga", 0.5, 0.0, 0.3887], ["Ga", 0.6667, 0.3333, 0.3887], ["Ga", 0.8333, 0.6667, 0.3887], ["Ga", 0.8333, 0.1667, 0.3887], ["N", 0.1667, 0.6667, 0.3747], ["N", 0.3333, 1.0, 0.3747], ["N", 0.1667, 0.1667, 0.3747], ["N", 0.3333, 0.5, 0.3747], ["N", 0.5, 0.8333, 0.3747], ["N", 0.5, 0.3333, 0.3747], ["N", 0.6667, 0.6667, 0.3747], ["N", 0.8333, 1.0, 0.3747], ["N", 0.6667, 0.1667, 0.3747], ["N", 0.8333, 0.5, 0.3747], ["N", 0.0, 0.8333, 0.3747], ["N", 1.0, 0.3333, 0.3747], ["H", 0.3333, 1.0, 0.3522], ["H", 0.1667, 0.1667, 0.3522], ["H", 0.3333, 0.5, 0.3522], ["H", 0.5, 0.8333, 0.3522], ["H", 0.6667, 0.6667, 0.3522], ["H", 0.6667, 0.1667, 0.3522], ["H", 0.8333, 0.5, 0.3522], ["H", 0.0, 0.8333, 0.3522], ["H", 1.0, 0.3333, 0.3522], ["Ga", 0.9982, 0.4996, 0.0007], ["Ga", 0.1624, 0.8304, 0.0017], ["Ga", 0.9972, 0.9983, 0.0], ["Ga", 0.1698, 0.3426, 0.9978], ["Ga", 0.3343, 0.6721, 0.9977], ["Ga", 0.3316, 0.1641, 0.9999], ["Ga", 0.4978, 0.502, 0.0007], ["Ga", 0.6657, 0.8344, 0.0002], ["Ga", 0.5006, 0.9992, 0.9994], ["Ga", 0.6643, 0.3299, 0.0016], ["Ga", 0.8292, 0.6671, 0.0009], ["Ga", 0.832, 0.166, 0.0005], ["N", 0.1665, 0.6655, 0.0141], ["N", 0.3326, 0.9976, 0.0138], ["N", 0.1656, 0.1707, 0.0121], ["N", 0.3325, 0.5051, 0.0138], ["N", 0.4999, 0.8338, 0.014], ["N", 0.4971, 0.3332, 0.0137], ["N", 0.6639, 0.6675, 0.0147], ["N", 0.8322, 0.9995, 0.0144], ["N", 0.6656, 0.1638, 0.0152], ["N", 0.8308, 0.5001, 0.0138], ["N", 0.9968, 0.8333, 0.0154], ["N", 0.0004, 0.332, 0.0137], ["Ga", 0.1674, 0.6664, 0.0569], ["Ga", 0.3338, 0.9996, 0.0569], ["Ga", 0.1662, 0.1677, 0.0562], ["Ga", 0.3327, 0.501, 0.0567], ["Ga", 0.4997, 0.8331, 0.0568], ["Ga", 0.4994, 0.3334, 0.057], ["Ga", 0.6663, 0.6672, 0.0573], ["Ga", 0.833, 0.9997, 0.0571], ["Ga", 0.6664, 0.1655, 0.0575], ["Ga", 0.8333, 0.5004, 0.0571], ["Ga", 0.9994, 0.8335, 0.0576], ["Ga", 0.0004, 0.3327, 0.0568], ["N", 0.0, 0.5, 0.0712], ["N", 0.1667, 0.8333, 0.0712], ["N", 0.0, 0.0, 0.0712], ["N", 0.1667, 0.3333, 0.0712], ["N", 0.3333, 0.6667, 0.0712], ["N", 0.3333, 0.1667, 0.0712], ["N", 0.5, 0.5, 0.0712], ["N", 0.6667, 0.8333, 0.0712], ["N", 0.5, 0.0, 0.0712], ["N", 0.6667, 0.3333, 0.0712], ["N", 0.8333, 0.6667, 0.0712], ["N", 0.8333, 0.1667, 0.0712], ["Ga", 0.0, 0.5, 0.1143], ["Ga", 0.1667, 0.8333, 0.1143], ["Ga", 0.0, 0.0, 0.1143], ["Ga", 0.1667, 0.3333, 0.1143], ["Ga", 0.3333, 0.6667, 0.1143], ["Ga", 0.3333, 0.1667, 0.1143], ["Ga", 0.5, 0.5, 0.1143], ["Ga", 0.6667, 0.8333, 0.1143], ["Ga", 0.5, 0.0, 0.1143], ["Ga", 0.6667, 0.3333, 0.1143], ["Ga", 0.8333, 0.6667, 0.1143], ["Ga", 0.8333, 0.1667, 0.1143], ["N", 0.1667, 0.6667, 0.1284], ["N", 0.3333, 1.0, 0.1284], ["N", 0.1667, 0.1667, 0.1284], ["N", 0.3333, 0.5, 0.1284], ["N", 0.5, 0.8333, 0.1284], ["N", 0.5, 0.3333, 0.1284], ["N", 0.6667, 0.6667, 0.1284], ["N", 0.8333, 1.0, 0.1284], ["N", 0.6667, 0.1667, 0.1284], ["N", 0.8333, 0.5, 0.1284], ["N", 0.0, 0.8333, 0.1284], ["N", 1.0, 0.3333, 0.1284], ["Ga", 0.1667, 0.6667, 0.1714], ["Ga", 0.3333, 1.0, 0.1714], ["Ga", 0.1667, 0.1667, 0.1714], ["Ga", 0.3333, 0.5, 0.1714], ["Ga", 0.5, 0.8333, 0.1714], ["Ga", 0.5, 0.3333, 0.1714], ["Ga", 0.6667, 0.6667, 0.1714], ["Ga", 0.8333, 1.0, 0.1714], ["Ga", 0.6667, 0.1667, 0.1714], ["Ga", 0.8333, 0.5, 0.1714], ["Ga", 0.0, 0.8333, 0.1714], ["Ga", 1.0, 0.3333, 0.1714], ["N", 0.0, 0.5, 0.1855], ["N", 0.1667, 0.8333, 0.1855], ["N", 0.0, 0.0, 0.1855], ["N", 0.1667, 0.3333, 0.1855], ["N", 0.3333, 0.6667, 0.1855], ["N", 0.3333, 0.1667, 0.1855], ["N", 0.5, 0.5, 0.1855], ["N", 0.6667, 0.8333, 0.1855], ["N", 0.5, 0.0, 0.1855], ["N", 0.6667, 0.3333, 0.1855], ["N", 0.8333, 0.6667, 0.1855], ["N", 0.8333, 0.1667, 0.1855], ["Ga", 0.0, 0.5, 0.2286], ["Ga", 0.1667, 0.8333, 0.2286], ["Ga", 0.0, 0.0, 0.2286], ["Ga", 0.1667, 0.3333, 0.2286], ["Ga", 0.3333, 0.6667, 0.2286], ["Ga", 0.3333, 0.1667, 0.2286], ["Ga", 0.5, 0.5, 0.2286], ["Ga", 0.6667, 0.8333, 0.2286], ["Ga", 0.5, 0.0, 0.2286], ["Ga", 0.6667, 0.3333, 0.2286], ["Ga", 0.8333, 0.6667, 0.2286], ["Ga", 0.8333, 0.1667, 0.2286], ["N", 0.1667, 0.6667, 0.2426], ["N", 0.3333, 1.0, 0.2426], ["N", 0.1667, 0.1667, 0.2426], ["N", 0.3333, 0.5, 0.2426], ["N", 0.5, 0.8333, 0.2426], ["N", 0.5, 0.3333, 0.2426], ["N", 0.6667, 0.6667, 0.2426], ["N", 0.8333, 1.0, 0.2426], ["N", 0.6667, 0.1667, 0.2426], ["N", 0.8333, 0.5, 0.2426], ["N", 0.0, 0.8333, 0.2426], ["N", 1.0, 0.3333, 0.2426], ["H", 0.3333, 1.0, 0.2651], ["H", 0.1667, 0.1667, 0.2651], ["H", 0.3333, 0.5, 0.2651], ["H", 0.5, 0.8333, 0.2651], ["H", 0.6667, 0.6667, 0.2651], ["H", 0.6667, 0.1667, 0.2651], ["H", 0.8333, 0.5, 0.2651], ["H", 0.0, 0.8333, 0.2651], ["H", 1.0, 0.3333, 0.2651], ["O", 0.6507, 0.459, 0.8618], ["Ti", 0.0793, 0.9135, 0.6867], ["Ti", 0.2497, 0.1464, 0.8355], ["Ti", 0.5902, 0.4441, 0.8248], ["Ti", 0.8951, 0.0672, 0.6905], ["O", 0.8062, 0.5456, 0.755], ["O", 0.1556, 0.2573, 0.8149], ["O", 0.467, 0.4667, 0.7662], ["O", 0.9624, 0.0808, 0.9064], ["O", 0.6455, 0.2801, 0.963], ["O", 0.9323, 0.4817, 0.712], ["Ti", 0.1918, 0.5945, 0.8153], ["O", 0.4929, 0.5208, 0.9606], ["O", 0.9286, 0.6907, 0.9036], ["Ti", 0.0643, 0.0134, 0.7555], ["Sn", 0.9924, 0.916, 0.8834], ["Ti", 0.0646, 0.6546, 0.8765], ["O", 0.4996, 0.3127, 0.7286], ["O", 0.1437, 0.3547, 0.7646], ["Ti", 0.0721, 0.2514, 0.8863], ["O", 0.6136, 0.6101, 0.8146], ["O", 0.6644, 0.8358, 0.9585], ["O", 0.4365, 0.704, 0.7529], ["O", 0.0128, 0.0027, 0.7167], ["O", 0.8087, 0.8298, 0.9121], ["Ti", 0.0288, 0.3891, 0.7329], ["O", 0.8184, 0.646, 0.6546], ["O", 0.5157, 0.9933, 0.9585], ["O", 0.3397, 0.2969, 0.9144], ["O", 0.0336, 0.8263, 0.765], ["O", 0.1104, 0.1112, 0.8644], ["Ti", 0.8398, 0.3003, 0.8773], ["O", 0.7792, 0.1402, 0.8109], ["Ti", 0.8609, 0.4586, 0.7881], ["O", 0.6941, 0.3798, 0.8047], ["O", 0.0045, 0.5315, 0.656], ["O", 0.8388, 0.1238, 0.6593], ["O", 0.5916, 0.8568, 0.7963], ["O", 0.9964, 0.9954, 0.6617], ["O", 0.5316, 0.1016, 0.7762], ["Ti", 0.817, 0.0058, 0.9353], ["O", 0.3453, 0.7087, 0.9575], ["Ti", 0.1741, 0.5423, 0.6754], ["Ti", 0.0881, 0.4622, 0.9314], ["Ti", 0.2858, 0.724, 0.7354], ["O", 0.668, 0.1657, 0.8695], ["O", 0.1211, 0.6165, 0.9104], ["O", 0.9547, 0.3035, 0.9106], ["O", 0.4081, 0.8761, 0.8988], ["Ti", 0.4756, 0.831, 0.931], ["O", 0.6709, 0.0006, 0.9164], ["O", 0.351, 0.0998, 0.8626], ["O", 0.4991, 0.0973, 0.7058], ["Ti", 0.5772, 0.7872, 0.7227], ["O", 0.6643, 0.7856, 0.6566], ["O", 0.9958, 0.4766, 0.9612], ["O", 0.1548, 0.3898, 0.6571], ["Ti", 0.6156, 0.5267, 0.739], ["O", 0.1358, 0.9592, 0.9145], ["O", 0.9552, 0.7274, 0.7025], ["O", 0.4865, 0.1338, 0.9136], ["O", 0.6324, 0.5232, 0.9159], ["Ti", 0.984, 0.8151, 0.9424], ["O", 0.3171, 0.887, 0.7483], ["Sn", 0.9731, 0.2356, 0.7953], ["Ti", 0.9821, 0.6624, 0.7386], ["O", 0.2207, 0.7675, 0.8041], ["O", 0.1743, 0.8733, 0.6574], ["O", 0.891, 0.3293, 0.7643], ["O", 0.4502, 0.8253, 0.7063], ["O", 0.8103, 0.6792, 0.9603], ["O", 0.2134, 0.4277, 0.9012], ["O", 0.1064, 0.7998, 0.963], ["Ti", 0.3545, 0.9174, 0.6862], ["O", 0.1634, 0.0025, 0.8118], ["O", 0.0525, 0.8102, 0.8549], ["O", 0.9381, 0.6292, 0.8079], ["O", 0.4845, 0.9753, 0.8359], ["O", 0.3338, 0.5536, 0.8035], ["O", 0.4612, 0.9712, 0.6552], ["Ti", 0.6421, 0.1641, 0.937], ["O", 0.2408, 0.9952, 0.7067], ["O", 0.3758, 0.1904, 0.6592], ["O", 0.314, 0.1303, 0.9602], ["O", 0.3213, 0.6702, 0.6561], ["Ti", 0.5963, 0.0258, 0.803], ["O", 0.4009, 0.3152, 0.8184], ["Ti", 0.8623, 0.529, 0.6798], ["O", 0.4921, 0.6623, 0.9168], ["Ti", 0.2922, 0.3778, 0.7869], ["O", 0.9688, 0.2337, 0.7121], ["O", 0.964, 0.9635, 0.9599], ["O", 0.7067, 0.3522, 0.6593], ["Ti", 0.5433, 0.6827, 0.7858], ["O", 0.971, 0.2651, 0.8577], ["Ti", 0.0834, 0.8059, 0.8069], ["Ti", 0.6566, 0.6785, 0.9341], ["O", 0.8176, 0.1422, 0.9599], ["O", 0.6727, 0.7081, 0.7558], ["O", 0.1872, 0.6292, 0.8532], ["Ti", 0.7591, 0.504, 0.8951], ["O", 0.7538, 0.3491, 0.9105], ["O", 0.2516, 0.1389, 0.76], ["O", 0.5565, 0.6179, 0.7087], ["O", 0.0977, 0.6071, 0.7557], ["Sn", 0.5343, 0.2812, 0.686], ["Ti", 0.3183, 0.1256, 0.9223], ["Ti", 0.4738, 0.0334, 0.8721], ["O", 0.5129, 0.4849, 0.6544], ["Sn", 0.4028, 0.101, 0.7447], ["O", 0.2005, 0.5096, 0.715], ["Ti", 0.649, 0.6301, 0.6721], ["Ti", 0.359, 0.4591, 0.9294], ["O", 0.0184, 0.4394, 0.8099], ["O", 0.7412, 0.9395, 0.7118], ["O", 0.198, 0.7294, 0.7008], ["O", 0.6901, 0.4998, 0.7002], ["O", 0.2019, 0.3989, 0.9567], ["O", 0.9047, 0.4892, 0.8671], ["O", 0.9602, 0.0664, 0.7748]]}, "definitions": "The barrier for holes is the channel's valence edge less the insulator's, and that for electrons is the insulator's conduction edge less the channel's. By our own rule, the glass's valence edge passes over one filled level for every 20 anions, which in oxides usually puts it 0.2 to 0.7 eV under the highest, and with nitrogen can put it further. Its conduction edge passes over up to as many empty levels that are spread over fewer than ten atoms.", "run_times": ["r²SCAN and HSE06 on the channel's crystal (4 atoms): 11 s on 16 vCPUs (Intel Xeon).", "melt, quench and vibrations of the glass with PET-MAD, 6 runs (105 atoms): 926 to 996 s each on 4 vCPUs (Intel Xeon).", "r²SCAN relaxation of the glass in the DFT code, 6 runs (105 atoms): 192 to 433 s each on 16 vCPUs (AMD EPYC).", "levels of the glass in the DFT code, once with HSE06 and twice with dielectric-dependent PBE0, 6 runs (105 atoms): 382 to 717 s each on 16 vCPUs (AMD EPYC, Intel Xeon).", "melt and quench of the insulator on the channel with PET-MAD, 10 runs (288 atoms): 1,511 to 2,549 s each on 16 vCPUs (AMD EPYC).", "r²SCAN relaxation of the stack in the DFT code, 10 runs (378 atoms): 548 to 1,184 s each on 16 vCPUs (Intel Xeon)."]}